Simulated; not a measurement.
{"formula": "Zn2CrTa2O8", "space_group": "P-1", "property": "electric field gradients and quadrupole couplings", "method": {"name": "r²SCAN+U (U = 1 eV on Cr)", "program": "dft", "known_error": "In our tests on 74 crystals, none a known magnet or with a U, 83 quadrupole couplings lay typically 10% from the measured ones, but small ones can be far off, and in four salts with nearly degenerate d orbitals Fe's Mössbauer splittings were mostly 1.6 to 3 times too large."}, "notes": ["The gradients are for atoms at rest. Vzz is the tensor's principal value of largest size. A coupling is the size of eQVzz/h, for the isotope's tabulated quadrupole moment Q (Stone, IAEA, INDC(NDS)-0833, 2021). A site's number counts its element's sites in the structure's order.", "Spin–orbit coupling is left out, which can move the gradients at and beside Ta. In our tests it moved some heavy elements' by next to nothing, and Bi's in Bi₂Se₃ by over half.", "The gradients are those of the magnetic state, whose order, uneven filling of the orbitals or slight distortion can give a site a gradient or an asymmetry that the structure's symmetry forbids. Where it makes a site's atoms differ, the largest is given. An NQR line leaves out the hyperfine field of that order, which would split it.", "The remaining notes are on the crystal's structure and ground state.", "In our tests on oxides, the gap in r²SCAN with a U missed measured ones by 0.5 eV on average, and was about as often too wide as too narrow.", "r²SCAN+U can choose the wrong magnetic order, or give one to a crystal that really has none."], "caution": "Some of these results are doubtful; see the notes after them.", "structure": {"cell": {"a": 5.205, "b": 5.946, "c": 9.985, "alpha": 104.79, "beta": 90.94, "gamma": 91.24}, "sites": [["Zn", "2i", 0.2379, 0.0677, 0.4398], ["Zn", "2i", 0.2652, 0.6269, 0.5581], ["Cr", "2i", 0.248, 0.8578, 0.0029], ["Ta", "2i", 0.2292, 0.4708, 0.234], ["Ta", "2i", 0.2666, 0.2133, 0.7645], ["O", "2i", 0.0671, 0.7085, 0.1455], ["O", "2i", 0.067, 0.4137, 0.6388], ["O", "2i", 0.0687, 0.2149, 0.1204], ["O", "2i", 0.1347, 0.9452, 0.6128], ["O", "2i", 0.3624, 0.3454, 0.3869], ["O", "2i", 0.414, 0.052, 0.882], ["O", "2i", 0.4365, 0.7923, 0.3644], ["O", "2i", 0.4427, 0.5153, 0.8539]], "relaxed_in": "r²SCAN+U (U = 1 eV on Cr)", "starting_structure": "a calculated one from the Materials Project"}, "values": {"sites": {"Zn1": {"Vzz_1e21_V_per_m2": 7.03, "asymmetry": 0.36, "Vzz_axis": "at 68° to its shortest bond (to O)", "isotope": "67Zn", "quadrupole_coupling_size_MHz": 20.7, "highest_NQR_line_MHz": 6.07}, "Zn2": {"Vzz_1e21_V_per_m2": 6.58, "asymmetry": 0.31, "Vzz_axis": "at 70° to its shortest bond (to O)", "isotope": "67Zn", "quadrupole_coupling_size_MHz": 19.4, "highest_NQR_line_MHz": 5.72}, "Cr": {"Vzz_1e21_V_per_m2": -4.89, "asymmetry": 0.27, "isotope": "53Cr", "quadrupole_coupling_size_MHz": 17.7, "highest_NQR_line_MHz": 8.98}, "Ta1": {"Vzz_1e21_V_per_m2": 12.6, "asymmetry": 0.76, "isotope": "181Ta", "quadrupole_coupling_size_MHz": 965, "highest_NQR_line_MHz": 194}, "Ta2": {"Vzz_1e21_V_per_m2": 6.58, "asymmetry": 0.28, "isotope": "181Ta", "quadrupole_coupling_size_MHz": 504, "highest_NQR_line_MHz": 107}, "O1": {"Vzz_1e21_V_per_m2": -2.36, "asymmetry": 0.93, "isotope": "17O", "quadrupole_coupling_size_MHz": 1.46, "highest_NQR_line_MHz": 0.39}, "O2": {"Vzz_1e21_V_per_m2": 3.16, "asymmetry": 0.94, "isotope": "17O", "quadrupole_coupling_size_MHz": 1.96, "highest_NQR_line_MHz": 0.523}, "O3": {"Vzz_1e21_V_per_m2": 1.64, "asymmetry": 0.55, "isotope": "17O", "quadrupole_coupling_size_MHz": 1.02, "highest_NQR_line_MHz": 0.29}, "O4": {"Vzz_1e21_V_per_m2": -2.37, "asymmetry": 0.68, "isotope": "17O", "quadrupole_coupling_size_MHz": 1.46, "highest_NQR_line_MHz": 0.409}, "O5": {"Vzz_1e21_V_per_m2": -2.29, "asymmetry": 0.54, "isotope": "17O", "quadrupole_coupling_size_MHz": 1.42, "highest_NQR_line_MHz": 0.404}, "O6": {"Vzz_1e21_V_per_m2": 1.65, "asymmetry": 0.93, "isotope": "17O", "quadrupole_coupling_size_MHz": 1.02, "highest_NQR_line_MHz": 0.273}, "O7": {"Vzz_1e21_V_per_m2": 3.12, "asymmetry": 0.53, "isotope": "17O", "quadrupole_coupling_size_MHz": 1.93, "highest_NQR_line_MHz": 0.552}, "O8": {"Vzz_1e21_V_per_m2": 1.69, "asymmetry": 0.93, "isotope": "17O", "quadrupole_coupling_size_MHz": 1.04, "highest_NQR_line_MHz": 0.28}}}, "ground_state": {"method": "r²SCAN+U", "program": "dft", "energy_above_hull_meV_per_atom": 73, "magnetic_order": "antiferromagnetic"}, "notes_on_the_results": {"notes": ["Where the asymmetry is near 1, Vzz's sign and axis say little.", "The remaining notes are on the crystal's structure and ground state.", "The electrons with a U may settle in several states, and this is the lowest that a search found in this cell."]}, "run_times": {"this_property": ["r²SCAN+U single point with electric field gradients (26 atoms, 140 k-points, spin-polarised): 92 s on 16 vCPUs (AMD EPYC)."]}}